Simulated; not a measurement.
{"material": "amorphous SiO₂/largely crystalline HfO₂ with an oxide layer of 75% Mg and 25% Sc", "family": "dipole layers between amorphous silica and largely crystalline hafnia", "design": {"dopant": "Mg", "codopant": "Sc", "share": 25}, "added_cations_1e14_per_cm2": {"Mg": 5.44, "Sc": 1.81}, "method": "Learned potentials made this structure. NEP89 quenched the two films, and PET-MAD relaxed them, and then, with every mass set to 25 u, melted the middle of the stack at 5000 K, held it at 3200 K for 4.5 ps, cooled it to 1400 K in 9 ps and then to 100 K, and relaxed it. r²SCAN at 500 eV (PAW, Γ point, dipole correction) then relaxed it for up to 12 steps, towards 0.12 eV/Å. Atoms tagged 0 stayed where the potentials put them, and those tagged 2 moved as one body. The undoped stacks' and crystalline oxides' values were calculated beforehand in the DFT code, with the same PAW files. A threshold shift is the vacuum step of a blank, which is the same stack with a layer of HfO₂, less this stack's.", "check_against_measurements": "This method missed its check: for six elements, differences between mean shifts were 0.32 V off, where 0.25 was allowed and predicting no change gives 0.44. That supports a large change's direction, and not its size. The other quantities are unchecked. Measured with Sc alone, in other stacks: −0.05 V for a whole film of its oxide, with fixed charge taken out (Adachi et al., ECS Transactions 11(4), 157, 2007).", "limits": "There is no silicon channel, gate metal or fixed charge, and the layer was put at the interface by hand. The potentials have no explicit long-range electrostatics. PET-MAD's energies favour large dipoles more than r²SCAN's do, so it probably exaggerates differences between layers. The slab's free faces can set its gap. The melt's height is fixed by an assumed volume for each oxide, which the added thickness mostly repeats.", "note": "This is one small glass. Its step scatters from glass to glass by 0.6 to 1.2 V, depending on the layer, so only the mean of many is a prediction. A state's shares are as the DFT code divides it among the atoms, and another division would give other shares.", "zero_of_the_shifts": "The blank only adds HfO₂ to HfO₂, which should shift nothing, yet its vacuum step lies 0.26 ± 0.05 V from that of the stack with no layer, for an unknown cause. So the zero of these shifts is unsure by about that much, and those from the blank were mostly more negative than the measured ones.", "threshold_shift_of_all_cells_V": {"mean": -0.385, "standard_error": 0.079, "cells": 128, "mean_from_the_stack_with_no_layer": -0.121}, "r2SCAN": {"vacuum_step_hafnia_less_silica_eV": -0.618, "slab_gap_eV": 4.37, "highest_filled_state_shares": {"Si": 0.0, "O": 0.93, "Hf": 0.04, "Mg": 0.02, "Sc": 0.0}, "lowest_empty_state_shares": {"Si": 0.05, "O": 0.53, "Hf": 0.34, "Mg": 0.07, "Sc": 0.01}, "threshold_shift_V": -1.357, "largest_force_left_eV_per_angstrom": 0.114, "dopants": {"Mg": {"effective_coordination_number": 4.24, "oxygen_bond_angstrom": 2.021, "share_of_its_oxygens_on_Si": 0.48, "share_of_its_oxygens_on_Hf": 0.56}, "Sc": {"effective_coordination_number": 4.98, "oxygen_bond_angstrom": 2.073, "share_of_its_oxygens_on_Si": 0.56, "share_of_its_oxygens_on_Hf": 0.44}}, "Si_O_Si_bridges": 44, "oxygens_on_one_Si": 10, "O_O_bonds": 0}, "structure_from_the_learned_potentials": {"cell_angstrom": [10.5, 10.5, 28.0], "elements": "Si Si O O O Si O Si Si O O Si O O Si O O O O O O Si O O Si Si Si Si O O O Si O O O O Si O Si O O O O O Si O O O Si O O Si O Si O O Si O O O Si O Si O O O O O Si O Si O O O O Hf O Hf O Hf O O Hf O Hf Hf O O Hf O O O Hf O Hf O Hf O O O Hf O Hf O Hf Hf O Hf O O O O O O O O O O O O Hf O O O O Hf Hf O O Hf O O O Hf Hf Hf O Hf O O Hf O O O Mg Mg O O O O Mg Mg O Sc O O Mg O Sc O Mg", "tags": "01101100010001111011011010111101100111011111110010010011101000001100010021211111222212222112121221111122111221211121212122121212122221222111221111111111111111111", "positions_angstrom": [[5.265, 9.789, 6.118], [7.358, 5.931, 9.11], [9.672, 4.255, 15.306], [4.364, 3.748, 6.523], [8.424, 5.48, 10.247], [0.562, 6.829, 12.037], [2.082, 4.79, 7.173], [4.171, 7.804, 8.131], [0.012, 1.104, 6.845], [3.253, 9.598, 11.878], [4.382, 6.175, 7.85], [0.307, 8.926, 5.853], [2.952, 1.602, 7.328], [4.899, 10.196, 14.601], [8.756, 8.918, 11.109], [7.545, 10.112, 10.264], [6.854, 7.22, 14.075], [5.263, 8.869, 7.495], [9.935, 3.691, 11.309], [9.279, 8.358, 9.674], [6.665, 4.502, 8.643], [3.479, 7.862, 11.274], [1.806, 2.933, 9.044], [0.81, 10.486, 5.956], [8.706, 0.575, 13.078], [8.231, 9.89, 6.09], [3.829, 4.531, 15.601], [6.263, 7.218, 12.582], [2.526, 5.385, 15.284], [3.683, 4.411, 12.634], [0.596, 0.721, 8.343], [6.785, 0.867, 10.991], [1.474, 2.977, 13.296], [3.448, 6.298, 5.482], [4.139, 8.991, 5.192], [9.392, 10.267, 11.858], [3.669, 0.525, 11.255], [7.056, 2.323, 10.342], [2.056, 1.378, 8.661], [2.005, 7.602, 12.012], [7.373, 8.2, 11.826], [9.318, 1.875, 13.689], [6.342, 7.099, 9.501], [5.995, 5.702, 12.072], [9.933, 4.833, 10.203], [5.235, 0.379, 10.748], [1.498, 8.148, 5.062], [10.365, 4.466, 8.65], [3.032, 3.045, 13.182], [6.758, 9.815, 5.431], [2.825, 8.132, 7.273], [6.054, 3.314, 9.52], [8.307, 6.558, 7.942], [2.994, 7.885, 5.665], [3.992, 8.406, 9.678], [2.797, 0.698, 9.906], [4.58, 5.104, 11.491], [8.932, 0.849, 6.482], [9.789, 7.898, 12.145], [9.318, 9.075, 5.164], [3.603, 5.219, 6.743], [0.397, 2.699, 6.734], [4.455, 2.186, 7.129], [5.073, 0.924, 6.292], [4.933, 3.889, 10.507], [0.472, 6.025, 10.642], [5.297, 2.321, 8.528], [10.45, 8.149, 7.272], [1.056, 3.74, 7.843], [4.753, 7.9, 12.472], [9.045, 8.014, 8.101], [8.076, 9.159, 7.523], [2.162, 5.674, 22.878], [3.587, 1.708, 12.371], [9.158, 5.674, 22.875], [9.348, 8.309, 17.228], [2.976, 1.563, 17.07], [3.97, 5.865, 18.785], [8.352, 9.978, 14.268], [5.608, 8.502, 17.795], [9.151, 2.864, 22.934], [2.157, 0.423, 22.884], [0.409, 1.715, 22.512], [0.413, 0.462, 20.929], [9.284, 3.6, 17.221], [9.164, 9.553, 21.415], [9.163, 0.425, 22.886], [0.408, 3.188, 21.126], [3.91, 6.964, 22.51], [4.019, 9.744, 17.289], [5.764, 4.544, 19.108], [5.659, 8.113, 22.938], [7.445, 5.975, 18.84], [5.655, 0.423, 22.871], [2.318, 8.474, 17.177], [7.418, 0.456, 20.928], [2.161, 4.301, 21.407], [9.186, 4.552, 19.163], [2.22, 4.556, 19.328], [2.124, 1.804, 19.393], [6.051, 3.244, 17.392], [0.612, 7.157, 17.117], [9.155, 4.299, 21.409], [7.396, 5.71, 20.928], [0.569, 5.992, 18.853], [3.812, 0.627, 18.803], [5.882, 1.938, 15.796], [5.653, 4.303, 21.411], [2.162, 2.866, 22.935], [9.258, 7.109, 18.856], [2.16, 8.116, 22.936], [9.274, 7.297, 15.497], [2.132, 9.742, 19.178], [7.83, 2.262, 17.694], [7.414, 8.434, 21.126], [9.129, 10.01, 19.122], [5.655, 5.671, 22.889], [7.258, 7.36, 17.243], [3.898, 0.454, 20.923], [3.631, 3.037, 14.744], [5.661, 9.545, 21.407], [5.652, 2.864, 22.935], [2.295, 7.043, 18.947], [3.911, 8.43, 21.118], [7.021, 9.897, 16.933], [3.905, 1.714, 22.504], [1.976, 3.065, 17.905], [3.907, 3.178, 21.11], [3.763, 4.157, 17.264], [7.409, 6.963, 22.512], [0.413, 8.434, 21.116], [0.414, 5.711, 20.923], [7.402, 3.184, 21.116], [0.44, 0.393, 18.793], [0.413, 6.967, 22.506], [2.162, 9.552, 21.409], [3.914, 5.707, 20.926], [6.65, 0.232, 15.211], [0.127, 2.092, 17.688], [5.398, 1.84, 18.628], [7.405, 1.717, 22.506], [9.165, 8.114, 22.938], [2.371, 8.543, 15.27], [0.644, 4.632, 17.331], [7.259, 0.621, 18.847], [8.685, 8.03, 13.841], [0.417, 9.652, 17.184], [3.732, 6.274, 10.812], [5.4, 4.888, 15.572], [5.624, 9.81, 19.315], [3.572, 8.941, 13.854], [6.096, 8.99, 9.576], [4.12, 7.18, 17.213], [0.522, 5.875, 15.405], [0.328, 5.865, 13.33], [7.54, 4.784, 17.119], [3.999, 1.223, 15.529], [7.134, 0.915, 12.581], [10.175, 3.631, 13.261], [5.672, 7.05, 19.234], [7.02, 6.073, 15.646]]}, "structure_after_r2SCAN": {"cell_angstrom": [10.5, 10.5, 28.0], "elements": "Si Si O O O Si O Si Si O O Si O O Si O O O O O O Si O O Si Si Si Si O O O Si O O O O Si O Si O O O O O Si O O O Si O O Si O Si O O Si O O O Si O Si O O O O O Si O Si O O O O Hf O Hf O Hf O O Hf O Hf Hf O O Hf O O O Hf O Hf O Hf O O O Hf O Hf O Hf Hf O Hf O O O O O O O O O O O O Hf O O O O Hf Hf O O Hf O O O Hf Hf Hf O Hf O O Hf O O O Mg Mg O O O O Mg Mg O Sc O O Mg O Sc O Mg", "tags": "01101100010001111011011010111101100111011111110010010011101000001100010021211111222212222112121221111122111221211121212122121212122221222111221111111111111111111", "positions_angstrom": [[5.265, 9.789, 6.118], [7.379, 5.919, 9.113], [9.904, 4.193, 15.225], [4.364, 3.748, 6.523], [8.449, 5.47, 10.249], [0.673, 6.79, 11.984], [2.082, 4.79, 7.173], [4.171, 7.804, 8.131], [0.012, 1.104, 6.845], [3.394, 9.562, 11.858], [4.382, 6.175, 7.85], [0.307, 8.926, 5.853], [2.952, 1.602, 7.328], [5.145, 10.088, 14.519], [8.857, 8.877, 11.08], [7.648, 10.071, 10.218], [7.046, 7.153, 14.037], [5.263, 8.869, 7.495], [9.984, 3.682, 11.293], [9.36, 8.312, 9.654], [6.665, 4.502, 8.643], [3.584, 7.827, 11.259], [1.806, 2.931, 9.044], [0.81, 10.486, 5.956], [8.872, 0.53, 12.986], [8.231, 9.89, 6.09], [4.106, 4.428, 15.522], [6.405, 7.172, 12.559], [2.81, 5.3, 15.234], [3.774, 4.392, 12.624], [0.596, 0.721, 8.343], [6.9, 0.832, 10.928], [1.628, 2.889, 13.271], [3.448, 6.298, 5.482], [4.139, 8.991, 5.192], [9.548, 10.235, 11.757], [3.77, 0.484, 11.2], [7.15, 2.279, 10.253], [2.056, 1.378, 8.661], [2.094, 7.586, 11.934], [7.469, 8.167, 11.773], [9.475, 1.812, 13.637], [6.365, 7.084, 9.508], [6.113, 5.652, 12.067], [9.958, 4.83, 10.196], [5.341, 0.331, 10.684], [1.498, 8.148, 5.062], [10.365, 4.466, 8.65], [3.181, 2.99, 13.14], [6.758, 9.815, 5.431], [2.825, 8.132, 7.273], [6.108, 3.282, 9.504], [8.307, 6.558, 7.942], [2.994, 7.885, 5.665], [4.029, 8.387, 9.672], [2.852, 0.692, 9.882], [4.689, 5.073, 11.492], [8.932, 0.849, 6.482], [9.894, 7.848, 12.113], [9.318, 9.075, 5.164], [3.603, 5.219, 6.743], [0.397, 2.699, 6.734], [4.455, 2.186, 7.129], [5.073, 0.924, 6.292], [5.028, 3.83, 10.545], [0.525, 6.007, 10.586], [5.297, 2.321, 8.528], [10.45, 8.149, 7.272], [1.056, 3.74, 7.843], [4.891, 7.85, 12.439], [9.045, 8.014, 8.101], [8.076, 9.159, 7.523], [2.491, 5.466, 22.77], [3.738, 1.665, 12.317], [9.486, 5.466, 22.767], [9.666, 8.161, 17.202], [3.27, 1.369, 16.963], [4.285, 5.676, 18.693], [8.555, 9.908, 14.156], [5.917, 8.317, 17.708], [9.48, 2.657, 22.826], [2.485, 0.216, 22.776], [0.737, 1.508, 22.404], [0.741, 0.254, 20.821], [9.58, 3.431, 17.123], [9.493, 9.345, 21.307], [9.491, 0.217, 22.778], [0.737, 2.98, 21.018], [4.238, 6.756, 22.402], [4.326, 9.545, 17.204], [6.072, 4.354, 19.013], [5.988, 7.906, 22.83], [7.756, 5.801, 18.751], [5.984, 0.216, 22.763], [2.635, 8.28, 17.114], [7.746, 0.249, 20.82], [2.489, 4.094, 21.299], [9.505, 4.342, 19.049], [2.537, 4.356, 19.22], [2.443, 1.617, 19.286], [6.348, 3.086, 17.296], [0.901, 6.991, 17.065], [9.484, 4.091, 21.301], [7.724, 5.502, 20.82], [0.883, 5.784, 18.755], [4.132, 0.442, 18.698], [6.127, 1.836, 15.681], [5.981, 4.096, 21.303], [2.491, 2.658, 22.827], [9.568, 6.904, 18.798], [2.488, 7.908, 22.828], [9.575, 7.226, 15.425], [2.451, 9.55, 19.073], [8.128, 2.075, 17.552], [7.743, 8.226, 21.018], [9.45, 9.793, 18.982], [5.984, 5.464, 22.781], [7.587, 7.201, 17.173], [4.226, 0.247, 20.815], [3.842, 2.951, 14.668], [5.989, 9.338, 21.299], [5.981, 2.656, 22.827], [2.612, 6.845, 18.854], [4.239, 8.223, 21.01], [7.288, 9.743, 16.836], [4.233, 1.507, 22.396], [2.275, 2.876, 17.798], [4.235, 2.97, 21.002], [4.069, 3.988, 17.161], [7.738, 6.756, 22.404], [0.741, 8.226, 21.008], [0.743, 5.504, 20.815], [7.731, 2.976, 21.008], [0.768, 0.217, 18.684], [0.741, 6.76, 22.398], [2.49, 9.344, 21.301], [4.243, 5.5, 20.819], [6.889, 0.117, 15.151], [0.422, 1.921, 17.599], [5.705, 1.657, 18.511], [7.734, 1.51, 22.398], [9.493, 7.906, 22.83], [2.62, 8.339, 15.206], [0.952, 4.45, 17.212], [7.558, 0.439, 18.736], [8.882, 7.963, 13.832], [0.747, 9.488, 17.089], [3.844, 6.239, 10.806], [5.68, 4.753, 15.457], [5.948, 9.626, 19.215], [3.781, 8.878, 13.825], [6.138, 8.973, 9.605], [4.442, 6.983, 17.121], [0.8, 5.784, 15.331], [0.512, 5.799, 13.26], [7.826, 4.617, 17.028], [4.26, 1.151, 15.381], [7.295, 0.88, 12.504], [10.331, 3.577, 13.226], [5.987, 6.863, 19.144], [7.286, 5.928, 15.568]]}, "run_times": ["melt and quench of 2 cells with the learned potential PET-MAD, 64 runs (161 atoms): 1,972 to 5,791 s each on 4 vCPUs (AMD EPYC, Intel Xeon).", "r²SCAN relaxation, 128 runs (161 atoms): 85 to 767 s each on 16 vCPUs (AMD EPYC, Intel Xeon).", "HSE06 single point, 4 runs (161 atoms): 411 to 1,130 s each on 16 vCPUs (AMD EPYC, Intel Xeon)."]}